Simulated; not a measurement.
{"formula": "MnSb4S7", "space_group": "C2/m", "property": "magnetic ordering temperature, exchange couplings and magnons", "method": {"name": "r²SCAN+rVV10 fit to collinear orders' energies, with a classical Monte Carlo", "program": "The DFT code and UppASD 6.0.2", "known_error": "On insulators in our tests, it came within a quarter of the measured ordering temperature for 8 of 17, and was mostly too high."}, "notes": ["These values belong to the calculated collinear order, which may well not be the real one, and another order would have others.", "The couplings are from the energies of collinear orders, with the relaxed crystal held. 10 runs were made, in cells of up to 24 atoms. The k-meshes have 32 to 40 points.", "The model leaves out anisotropy, which can hold a collinear order against a small gain.", "The Curie–Weiss temperature is much rougher than an ordering temperature, and can have the wrong sign where couplings compete.", "A coupling's neighbours are the number of such pairs that an atom of its first site has, on average.", "With the same couplings, quantum spins S would have mean-field and Curie–Weiss temperatures (S + 1)/S times as large as these classical ones.", "For Cr, Mn, Fe and Ni, r²SCAN's couplings are about 1.2 to 2.2 times too strong (judging by Alaei et al., arXiv:2504.15764). Classical spins order too low, which partly hides that in the temperature.", "The values leave out spin–orbit coupling.", "The remaining notes are on the crystal's structure and ground state.", "A non-collinear magnetic order, of which none was calculated, may be lower.", "Without a U, the gap in r²SCAN+rVV10 of a compound with moments on an open d shell can be several times too narrow.", "With spin–orbit coupling a gap in r²SCAN+rVV10 is usually too narrow, so it needn't be nearer the real one than the gap without.", "r²SCAN+rVV10 can choose the wrong magnetic order, or give one to a crystal that really has none."], "caution": "Some of these results are doubtful; see the notes after them.", "structure": {"cell": {"a": 12.664, "b": 3.867, "c": 11.954, "beta": 104.56}, "sites": [["Mn", "2a", 0, 0, 0], ["Sb", "4i", 0.1232, 0, 0.4339], ["Sb", "4i", 0.3255, 0, 0.1546], ["S", "2d", 0, 0.5, 0.5], ["S", "4i", 0.0314, 0, 0.8047], ["S", "4i", 0.2545, 0, 0.6334], ["S", "4i", 0.3513, 0, 0.9545]], "relaxed_in": "r²SCAN+rVV10", "starting_structure": "a calculated one, made by putting other elements into a structure from the Materials Project or the Crystallography Open Database and relaxing it with the learned potential PET-OMat"}, "values": {"neel_temperature_K": null, "mean_field_temperature_K": null, "curie_weiss_temperature_K": -90, "model_keeps_the_order": false, "magnon_bandwidth_meV": null, "mean_spins_with_what_they_induce_μB": {"Mn": 5.0}, "chief_couplings": [{"pair": "Mn–Mn", "distance_Å": 3.87, "neighbours": 2, "spins": "opposed", "J_meV": -3.92}, {"pair": "Mn–Mn", "distance_Å": 6.62, "neighbours": 4, "spins": "half opposed", "J_meV": -3.83}]}, "ground_state": {"method": "r²SCAN+rVV10", "program": "dft", "energy_above_hull_meV_per_atom": 21, "magnetic_order": "antiferromagnetic"}, "notes_on_the_results": {"notes": ["They are fitted to E = −Σ J e·e over pairs of unit vectors, so a positive J favours parallel spins. There are 3 couplings, out to 12.0 Å, which take in those of longer bonds. Of the couplings, 1 is too small to tell from none, and taken as none. The fit has no separate term for one bond within that reach. The fit misses the energies by 0.24 meV per spin, where those energies span 16 meV per spin. So large a misfit could hide weak couplings that matter, so the results are rough.", "All of one atom's couplings add up to: Mn +7.85 meV. In such a sum each counts as positive where it favours this order. In the model, parallel spins lie 15 meV per spin above this order, with the structure held.", "Cooled in UppASD, the model ends in a spiral or canted state, 1.9 meV per spin below this order. That gain is 32.2% of the cooled state's energy. In that state the Mn–Mn pairs at 3.87 Å that are opposed in this order have a mean cosine of −0.50, and the Mn–Mn pairs at 6.62 Å that are parallel in this order have a mean cosine of −0.50.", "In a classical Monte Carlo (UppASD) the cooled state orders at 14 K, against 45 K in mean field. Since that state isn't the collinear order that was calculated, neither of its temperatures is given as a value. In one direction its order has next to no stiffness, since its layers or chains are hardly coupled or since couplings cancel, and a lone layer or chain of such spins never quite orders. So the Monte Carlo's figure is only an estimate: the temperature at which the order spreads across the finite sample that was simulated, or across one of its layers. Whether and where the real crystal orders would depend on its anisotropy and on quantum fluctuations, which are left out."]}, "run_times": {"this_property": ["r²SCAN+rVV10 single point, 10 runs (24 atoms, spin-polarised): from 10 s to 22 s (both of those: 40 k-points) on 16 vCPUs (AMD EPYC), summing to 2.5 min.", "UppASD, classical Heisenberg Monte Carlo temperature scan with the model's ground state (2 spins and 6 couplings per cell, supercells of some thousands of spins): 69 s on 16 vCPUs (AMD EPYC).", "Together these used 59 vCPU-minutes."]}}